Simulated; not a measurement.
{"formula": "YZn3P3", "space_group": "P6_3/mmc", "property": "relaxed structure and formation energy", "method": {"name": "r²SCAN", "program": "dft", "known_error": "On compounds other than oxides and halides in our tests, it missed measured formation enthalpies by 0.06 eV per atom and volumes by 1.6% on average. Its competing phases and elements may have used any of our builds. Put on one zero, their energies agreed within 0.13 meV per atom in nine of ten, but about one magnetic run in fifty ended in another state."}, "notes": ["The hull is built from a list of measured and predicted phases of these elements, in the same method. Most of those were relaxed by a learned potential and then loosely by DFT, which in a few left the potential's cell as it was.", "In our tests the cohesive energies of 22 transition metals missed by 0.4 eV per atom on average, and a compound carries its elements' errors in proportion.", "A label such as Zn1 counts that element's sites, in the structure's order.", "The formation energy is relative to hcp Y (ferromagnetic in r²SCAN, unlike the real metal; the moments lower that metal by about 40 meV per Y atom), hcp Zn and black P (measured enthalpies usually start from red P or else from white P, which lies higher).", "Our list of phases has no other structure of this formula, so none was compared.", "The relaxed crystal is itself among the listed phases, one from the Materials Project."], "caution": "Some of these results are doubtful; see the notes after them.", "structure": {"cell": {"a": 3.972, "c": 19.798}, "sites": [["Y", "2a", 0, 0, 0], ["Zn", "2c", "1/3", "2/3", 0.25], ["Zn", "4f", "1/3", "2/3", 0.629], ["P", "2d", "1/3", "2/3", 0.75], ["P", "4f", "1/3", "2/3", 0.0848]], "relaxed_in": "r²SCAN", "before_relaxation": {"source": "a calculated one from the Materials Project", "space_group": "P6_3/mmc", "cell": {"a": 3.972, "c": 19.795}, "sites": [["Y", "2a", 0, 0, 0], ["Zn", "2c", "1/3", "2/3", 0.25], ["Zn", "4f", "1/3", "2/3", 0.6288], ["P", "2d", "1/3", "2/3", 0.75], ["P", "4f", "1/3", "2/3", 0.0847]]}}, "values": {"formation_energy_eV_per_atom": -0.75, "energy_above_hull_meV_per_atom": 0, "cohesive_energy_eV_per_atom": 3.42, "band_gap_eV": 0.44, "gap_is_direct": false, "least_direct_gap_eV": 1.49, "density_g_per_cm3": 4.64, "volume_Å3_per_atom": 19.32, "magnetic_order": "none", "dimensions_of_bonding": 3, "is_polar": false, "nearest_neighbours_Å": {"Zn–P": 2.29, "Y–P": 2.84}, "neighbours": {"Y": "6 P at 2.84 Å [YP₆ octahedron]", "Zn1": "3 P at 2.29 Å [ZnP₃ trigonal plane]", "Zn2": "4 P (1 at 2.40 and 3 at 2.45 Å) [ZnP₄ tetrahedron]", "P1": "5 Zn (3 at 2.29 and 2 at 2.40 Å)", "P2": "3 Zn at 2.45 Å and 3 Y at 2.84 Å"}, "shortest_distances_of_other_pairs_Å": {"Zn–Zn": 3.32, "Y–Zn": 3.43, "Y–Y": 3.97}, "lowest_mixture_of_other_formulas": [{"formula": "Zn3P2", "space_group": "P4_2/nmc", "share_of_atoms": 0.714, "formation_energy_eV_per_atom": -0.277, "structure_is_from": "the Materials Project"}, {"formula": "YP", "space_group": "Fm-3m", "share_of_atoms": 0.286, "formation_energy_eV_per_atom": -1.872, "structure_is_from": "the Materials Project"}], "energy_above_that_mixture_meV_per_atom": -17}, "notes_on_the_results": {"notes": ["A learned potential took the relaxation's first steps, and DFT finished it. Its relaxation looked for no distortion of lower symmetry, except any that an order of spins or orbitals brings. A separate calculation of its harmonic phonons, in the same method, gave an imaginary mode. That may mean that the crystal would distort at 0 K. These values are for the structure as given.", "With a gap as narrow as this crystal's, r²SCAN can put the wrong valley lowest, as it does in Ge.", "Through its 6 P, Y shares edges with 6 Y and 6 Zn, and corners with 6 Zn. Through its 3 P, Zn1 shares corners with 12 Zn (Zn–P–Zn 90 to 120°). Through its 4 P, Zn2 shares edges with 3 Y, and corners with 3 Y and 10 Zn (Zn–P–Zn 90 to 180°).", "No moments survive from a start with parallel spins.", "The band gap is indirect, from Γ to M. The least direct gap lies at Γ.", "In r²SCAN, a gap as narrow as this crystal's is often half the real one, or less."]}, "run_times": {"relaxation_and_ground_state": ["r²SCAN single point, 2 runs (14 atoms): 14 s (200 k-points) and 15 s (72 k-points, spin-polarised) on 4 vCPUs (AMD EPYC).", "r²SCAN relaxation (14 atoms, 128 k-points, 5 steps): 8 s on 16 vCPUs (AMD EPYC).", "r²SCAN single point with band energies (14 atoms, 128 k-points, bands at 66 k-points): 7 s on 16 vCPUs (AMD EPYC).", "r²SCAN single point with band energies (14 atoms, 128 k-points, bands at 8 k-points): 13 s on 4 vCPUs (AMD EPYC).", "Together these used 6.8 vCPU-minutes."]}}